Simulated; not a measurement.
{"formula": "Fe3GeC", "space_group": "C2/c", "property": "relaxed structure and formation energy", "method": {"name": "r²SCAN", "program": "dft", "known_error": "On magnetic metals in our tests, it missed measured formation enthalpies by 0.08 eV per atom and volumes by 2% on average. Its competing phases and elements may have used any of our builds. Put on one zero, their energies agreed within 0.13 meV per atom in nine of ten, but about one magnetic run in fifty ended in another state."}, "notes": ["A learned potential took the relaxation's first steps, and DFT finished it. No distortion of lower symmetry was looked for, except any that an order of spins or orbitals brings, so the crystal may be unstable against one.", "The hull is built from a list of measured and predicted phases of these elements, in the same method. Most of those were relaxed by a learned potential and then loosely by DFT, which in a few left the potential's cell as it was.", "In our tests the cohesive energies of 22 transition metals missed by 0.4 eV per atom on average, and a compound carries its elements' errors in proportion.", "A label such as Fe1 counts that element's sites, in the structure's order.", "r²SCAN puts the magnetic metals Cr, Fe and Co too low in energy beside many of their compounds, so one that has been made can seem unstable, most of all where that element is among its competing phases. In our tests, the formation energies of CoSb, Co₂P, Zr₂Co, HfCo₂, FeGe, FeSi and Cr₃Si lay about 0.1 to 0.2 eV per atom above measured ones, but those of Pt's alloys with Cr or Fe (CrPt₃, FePt, FePt₃ and Fe₃Pt) lay about as far below.", "A non-collinear magnetic order, of which none was calculated, may be lower.", "r²SCAN can give a metal moments that are too large, or that the real one lacks, and can choose the wrong order."], "caution": "Some of these results are doubtful; see the notes after them.", "structure": {"cell": {"a": 9.098, "b": 5.364, "c": 5.39, "beta": 121.73}, "sites": [["Fe", "4e", 0, 0.7099, 0.25], ["Fe", "8f", 0.233, 0.0462, 0.6959], ["Ge", "4e", 0, 0.2373, 0.25], ["C", "4c", 0.25, 0.25, 0]], "relaxed_in": "r²SCAN", "before_relaxation": {"source": "a calculated one from the Alexandria database", "space_group": "I4/mcm", "cell": {"a": 5.235, "c": 7.607}, "sites": [["Fe", "4a", 0, 0, 0.25], ["Fe", "8h", 0.1939, 0.6939, 0], ["Ge", "4b", 0, 0.5, 0.25], ["C", "4c", 0, 0, 0]]}}, "values": {"formation_energy_eV_per_atom": 0.146, "energy_above_hull_meV_per_atom": 206, "cohesive_energy_eV_per_atom": 4.95, "band_gap_eV": 0.0, "states_at_fermi_level_per_eV_per_atom": 0.22, "unenhanced_sommerfeld_coefficient_mJ_per_K2_per_mol_of_atoms": 0.51, "density_g_per_cm3": 7.49, "volume_Å3_per_atom": 11.19, "magnetic_order": "antiferromagnetic", "kind_of_order_is_decided_in_this_method": false, "net_moment_μB_per_formula_unit": 0.0, "dimensions_of_bonding": 3, "is_polar": false, "nearest_neighbours_Å": {"Fe–C": 1.91, "Fe–Ge": 2.44}, "neighbours": {"Fe1": "2 C at 1.95 Å (167° apart), 4 Ge (1 at 2.53, 2 at 2.71 and 1 at 2.83 Å) and 8 Fe at 2.63 to 2.86 Å", "Fe2": "2 C at 1.91 and 1.96 Å (159° apart), 3 Ge (1 at 2.44, 1 at 2.57 and 1 at 2.75 Å) and 8 Fe at 2.63 to 2.86 Å", "Ge": "10 Fe at 2.44 to 2.83 Å", "C": "6 Fe (2 at 1.91, 2 at 1.95 and 2 at 1.96 Å) [CFe₆ octahedron, angles 86 to 94°]"}, "shortest_distances_of_other_pairs_Å": {"Ge–Ge": 3.71}, "lowest_mixture_of_other_formulas": [{"formula": "Fe3Ge", "space_group": "Pm-3m", "share_of_atoms": 0.8, "formation_energy_eV_per_atom": -0.075, "structure_is_from": "the Materials Project"}, {"formula": "C", "share_of_atoms": 0.2}], "energy_above_that_mixture_meV_per_atom": 206}, "notes_on_the_results": {"notes": ["The states at the Fermi level are averaged over about 0.1 eV. Its bands overlap so little that this average may be what gives it most of them, so they and the Sommerfeld coefficient are only rough.", "The crystal's relaxation began in space group I4/mcm with 10 atoms in the primitive cell, and didn't keep that symmetry.", "The formation energy is relative to ferromagnetic bcc Fe, diamond Ge and graphite.", "Another structure of this formula, one built by analogy in space group R-3m, lies 27 meV per atom above the crystal.", "The magnetic order is undecided, since the lowest states are too close to rank with confidence.", "It has no gap, as the valence and conduction bands overlap, by at least 0.20 eV."]}, "run_times": {"relaxation_and_ground_state": ["The learned potential PET-OMat, first guess at the structure, which DFT may not use (10 atoms): 9 s on 4 vCPUs (AMD EPYC).", "r²SCAN single point, 19 runs (10 atoms): from 9 s (432 k-points, light settings) to 52 s (432 k-points, spin-polarised, light settings) on 4 vCPUs (AMD EPYC), summing to 8.1 min.", "r²SCAN single point, 21 runs (spin-polarised): from 8 s (20 atoms, 200 k-points, light settings) to 30 s (10 atoms, 810 k-points) on 16 vCPUs (AMD EPYC), summing to 5.3 min.", "r²SCAN relaxation, 14 runs (spin-polarised): from 11 s (10 atoms, 400 k-points, 4 steps) to 69 s (10 atoms, 400 k-points, 16 steps) on 16 vCPUs (AMD EPYC), summing to 8.4 min.", "r²SCAN single point with band energies, 2 runs (10 atoms, 810 k-points, spin-polarised): 33 s (bands at 26 k-points) and 62 s (bands at 531 k-points) on 16 vCPUs (AMD EPYC).", "Together these used 4.6 vCPU-hours."]}}